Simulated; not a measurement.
{"formula": "Sc5Rh4Pt", "space_group": "P4/mmm", "property": "Bader charges", "method": {"name": "r²SCAN, with Bader's analysis of the density", "program": "our DFT code", "known_error": "In our tests on over 100 crystals, our DFT code's and VASP's mean charges of an element differed by 0.01 e in the median, and by about 0.3 e at most, in perchlorates, where our DFT code's match a calculation with all the electrons."}, "notes": ["A Bader charge is not an oxidation state: in a salt it's usually smaller, and in an alloy it also counts how the atoms share the space.", "Our own script averages the atoms' charges, and gives any maximum of the density on a bond between two like atoms of a non-metal or metalloid to those atoms.", "Electrons between the atoms, as in an electride, count as an atom's unless the density has a maximum there.", "The values leave out spin–orbit coupling."], "values": {"mean_charges_e": {"Sc": 1.6, "Rh": -1.57, "Pt": -1.71}, "mean_basin_volumes_Å3": {"Sc": 10.1, "Rh": 23.2, "Pt": 24.6}}, "structure": {"cell": {"a": 3.244, "c": 15.941}, "sites": [["Sc", "1a", 0, 0, 0], ["Sc", "2g", 0, 0, 0.1992], ["Sc", "2g", 0, 0, 0.398], ["Rh", "2h", 0.5, 0.5, 0.0999], ["Rh", "2h", 0.5, 0.5, 0.2997], ["Pt", "1d", 0.5, 0.5, 0.5]], "relaxed_in": "r²SCAN", "starting_structure": "a calculated one from the Open Quantum Materials Database"}, "ground_state": {"method": "r²SCAN", "program": "our DFT code", "energy_above_hull_meV_per_atom": 10, "magnetic_order": "none"}, "run_times": {"this_property": ["Our DFT code, r²SCAN single point with Bader charges (10 atoms, 512 k-points): 26 s on 4 vCPUs (AMD EPYC)."]}}